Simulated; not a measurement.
{"formula": "Sr3IrO6", "space_group": "P2_1/c", "property": "magnetic ground state among collinear orders", "method": {"name": "r²SCAN", "program": "dft", "known_error": "On insulators without a U in our tests, it told rightly whether a magnet has a net moment or is an antiferromagnet in 124 of 135, missed measured ordered moments by 0.4 μB on average, and gave an order to 9 of 22 that really have none."}, "notes": ["The moments are spins alone, and a site's is that within a sphere whose radius is about 0.4 of its atom's shortest bond. That holds only a third to three quarters of a 4d or 5d ion's spin.", "A label such as O1 counts that element's sites, in the structure's order.", "The values with spin–orbit coupling rest on a further run, with no atom moved and the spins started along c. All the others leave it out.", "With spin–orbit coupling a gap in r²SCAN is usually too narrow, so it needn't be nearer the real one than the gap without.", "The magnetic orders were compared without spin–orbit coupling, which is strong on Ir, and can change which is lowest."], "caution": "Some of these results are doubtful; see the notes after them.", "values": {"magnetic_order": "antiferromagnetic", "kind_of_order_is_decided_in_this_method": true, "net_moment_μB_per_formula_unit": 0.0, "site_moments_μB": {"Ir": [1.19, -1.19], "O1": [0.16, -0.16], "O2": [0.17, -0.17], "O3": [0.16, -0.16]}, "with_spin_orbit": {"sizes_of_spin_moments_μB": {"Ir": 1.13, "O": 0.15}}, "without_it_on_the_same_k_points": {"sizes_of_spin_moments_μB": {"Ir": 1.19, "O": 0.16}}, "list_of_orders": [{"order": "the ground state's order (spins opposed in none of the Ir–Ir pairs at 5.82 Å, all at 5.90 Å and none at 6.06 Å)", "energy_meV_per_magnetic_atom": -28}, {"order": "spins opposed in all of the Ir–Ir pairs at 5.82 Å, half at 5.90 Å and all at 6.06 Å", "energy_meV_per_magnetic_atom": -27}, {"order": "spins opposed in all of the Ir–Ir pairs at 5.82 Å, all at 5.90 Å and none at 6.06 Å", "energy_meV_per_magnetic_atom": -25}, {"order": "spins opposed in none of the Ir–Ir pairs at 5.82 Å, half at 5.90 Å and all at 6.06 Å", "energy_meV_per_magnetic_atom": -24}, {"order": "parallel spins", "energy_meV_per_magnetic_atom": 0}]}, "structure": {"cell": {"a": 5.816, "b": 6.056, "c": 10.134, "beta": 124.64}, "sites": [["Sr", "2a", 0, 0, 0], ["Sr", "4e", 0.2627, 0.0537, 0.7476], ["Ir", "2d", 0.5, 0, 0.5], ["O", "4e", 0.1821, 0.0419, 0.2812], ["O", "4e", 0.2757, 0.6762, 0.0451], ["O", "4e", 0.3921, 0.2355, 0.0609]], "relaxed_in": "r²SCAN", "starting_structure": "a calculated one from the Open Quantum Materials Database"}, "ground_state": {"method": "r²SCAN", "program": "dft", "energy_above_hull_meV_per_atom": 14}, "notes_on_the_results": {"notes": ["By their coarse meshes of k-points, the list's energies can be several meV off.", "The crystal lies 14 meV per atom above another structure of this formula, one built by analogy with a form of Sr₃WO₆, in space group P1.", "Spins are parallel out to 5.82 Å, and opposed in all of the Ir–Ir pairs at 5.90 Å and in all at 5.93 Å. The spins form alternating (001) layers, 4.2 Å apart.", "This is the lowest state found from nine collinear starts. The list's distances and energies, per Ir, are from rougher runs with fewer k-points, on the structure relaxed from parallel spins. With the full k-points, and relaxed only where that promised a gain, this state lies 28 meV per Ir below parallel spins. The list leaves out further states, from −21 up.", "Without a U, the gap in r²SCAN of a compound with moments on an open d shell can be several times too narrow."]}}